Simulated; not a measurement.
{"title": "The residual resistivity of Al2Ti (space group Cmmm) with a long-range order of 0.74", "composition, at.%": {"Ti": 33.3, "Al": 66.7}, "the perfect crystal": "Al2Ti (space group Cmmm), Cmmm (65)", "series": ["The residual resistivity of Al2Ti (space group Cmmm) as it loses its order", "The residual resistivity of aluminides with a long-range order of about 0.75"], "method": "The Kubo–Greenwood formula, summed by our own script on the levels and velocities of plane-wave PAW DFT in VASP 6.6.1, in PBEsol, r²SCAN and LDA, all on structures that PBEsol relaxed at 400 eV on 2×2×2 k-points. Each method has one self-consistent run on each cell, on 8 other inequivalent k-points, at 400 eV, with a Gaussian smearing of 0.1 eV and the PBE PAW datasets Al and Ti_pv. The moments are collinear and began parallel, but were free to turn over, and no other magnetic order was tried. Each spin's resistivity is fitted alone, and the two are combined in parallel, as if no spin flipped. PBEsol comes first, since r²SCAN tends to overestimate metals' moments. Since weak moments are easily lost, each run's charge first settled without spin, and moments of 1.2 μB on each Ti then had 20 steps of plain mixing, before Pulay's. The atoms' relaxation had no spin. The perfect crystal was run without spin. A periodic cell conducts perfectly by itself, so each one's conductivity, as a mean over directions, was summed with an added scattering rate η of 0.1 to 0.5 eV (a Lorentzian's half width), and fitted to 1/(ρ + aη) + cη. The result is the cells' mean ρ, and the extrapolation is our own. The atoms are at rest, so it leaves out phonons, as well as grain boundaries, surfaces, spin–orbit coupling and localisation beyond the cell.", "structures found by": "Three supercells of different shapes each had 64 Ti and 128 Al sites. In each, 11 random atoms of each element swapped places. The long-range order is 1 less the shares of each element's sites that hold the other, so that 0 is random. Each cell was shaken and relaxed on the learned potential PET-MAD, and PBEsol then relaxed its atoms and its cell. The disorder is frozen in, and wasn't annealed. We didn't calculate whether the crystal would hold so much, or would hold it in this form, so a real film may instead have other defects, clusters or a second phase.", "our tests": "We compared about 680 of our results with about 3 defects for each 100 sites, in PBEsol, with the dilute limit by another method and program, which they needn't match exactly. In hosts with ample carriers, about 530 defects with no spin gave a median of 0.99 times that limit, with four fifths between 0.78 and 1.22 times, and all between 0.3 and 2.5. Another 70 weak scatterers, whose limit is under 5 µΩ·cm, gave 0.8 to 2.3 times, and 34 that were run with spin 0.2 to 1.9. In semimetals and other hosts with few carriers, 46 gave 0.1 to 3.3 times. That leaves out the cases that we call unresolved and ten whose guests lay in another place, and no larger amount was compared. The functionals share these errors, so their spread is no bound on them.", "lab check": "This method narrowly passed its lab check on crystals. r²SCAN (or PBEsol, for three with moments) was off by a factor of 1.32 on average, where our limit for passing is 1.35, against the measured residual resistivities of 21 crystals with 2 to 26% of vacancies or solutes. It gave 0.6 to 1.3 times the measured value, but 3.5 times for one nitride whose perfect crystal is unstable. It put in the right order all ten pairs that differ only in amount, and whose measured values differ by over 20%. None had interstitials or exchanged atoms, and none was of NiAl, TiN, Ru, Mo, Rh or Ir.", "doubts": ["Its moments began parallel, and its electrons' spins never flip. Unaligned moments or spin–orbit coupling could raise the value. r²SCAN tends to overestimate metals' moments.", "Some of these results are doubtful; see the notes after them."], "results": {"PBEsol": {"the residual resistivity, in µΩ·cm": 144, "the same from each cell alone, µΩ·cm": [144, 144, 144], "the same from η of 0.2 to 0.6 eV, µΩ·cm": 145, "the same for each spin alone, along the starting moments and against them, as a mean over the cells with spin, µΩ·cm": [290, 290], "the same for the perfect crystal, which should give zero, µΩ·cm": 13.6, "states at the Fermi level, per eV and atom": 0.61, "the perfect crystal's states there": 0.42, "energy over the perfect crystal, eV per atom": 0.104, "mean and largest size of an atom's moment, μB": [0.0, 0.05], "each cell's net moment and the sum of its atoms' moments' sizes, μB": [[0.0, 0.0], [0.0, 0.0], [0.1, 0.1]]}, "r²SCAN": {"the residual resistivity, in µΩ·cm": 147, "the same from each cell alone, µΩ·cm": [147, 146, 147], "the same from η of 0.2 to 0.6 eV, µΩ·cm": 147, "the same for each spin alone, along the starting moments and against them, as a mean over the cells with spin, µΩ·cm": [300, 290], "the same for the perfect crystal, which should give zero, µΩ·cm": 11.3, "states at the Fermi level, per eV and atom": 0.54, "the perfect crystal's states there": 0.37, "energy over the perfect crystal, eV per atom": 0.114, "mean and largest size of an atom's moment, μB": [0.02, 0.83], "each cell's net moment and the sum of its atoms' moments' sizes, μB": [[2.2, 4.1], [3.2, 4.3], [3.0, 4.1]]}, "LDA": {"the residual resistivity, in µΩ·cm": 145, "the same from each cell alone, µΩ·cm": [145, 144, 145], "the same from η of 0.2 to 0.6 eV, µΩ·cm": 145, "the same for each spin alone, along the starting moments and against them, as a mean over the cells with spin, µΩ·cm": [290, 290], "the same for the perfect crystal, which should give zero, µΩ·cm": 13.7, "states at the Fermi level, per eV and atom": 0.62, "the perfect crystal's states there": 0.42, "energy over the perfect crystal, eV per atom": 0.109, "mean and largest size of an atom's moment, μB": [0.0, 0.0], "each cell's net moment and the sum of its atoms' moments' sizes, μB": [[0.0, 0.0], [0.0, 0.0], [0.0, 0.0]]}}, "the methods' range, as % of their mean": 2, "each element's rough share of the states at the Fermi level within the atoms' spheres, in PBEsol, %": {"Ti": 90, "Al": 10}, "the relaxed cells, in PBEsol": {"density, g/cm³": 3.56, "the perfect crystal's density, g/cm³": 3.62, "swelling over the perfect crystal with as many sites, % by volume (unsure by 0.5 points or more)": 1.7, "the largest principal strain of any cell against the perfect crystal, at equal volumes, % (unsure by up to 2 points)": 0.9, "rms move of the atoms from their sites, Å": 0.08, "shortest and typical distance from an atom of the first element to the nearest of the second, Å": {"Ti–Ti": [2.67, 2.83], "Ti–Al": [2.67, 2.73], "Al–Al": [2.67, 2.76]}}, "the first cell": {"vectors, Å": [[-1.964, -6.015, 11.965], [-13.841, 6.023, -0.011], [-3.95, -12.02, -7.975]], "atoms, Å": [["Al", -13.83, -8.15, 3.97], ["Al", -13.84, -12.07, 4.0], ["Al", -13.83, -6.03, -5.97], ["Al", -11.86, -8.09, -5.96], ["Al", -13.82, -10.0, 6.01], ["Al", -11.85, -6.01, -3.95], ["Al", -13.83, -6.01, -2.0], ["Al", -11.86, -8.1, -1.98], ["Al", -11.83, -5.99, -0.06], ["Al", -13.82, -6.06, 2.0], ["Al", -11.85, -8.08, 1.97], ["Al", -11.84, -3.96, 1.96], ["Al", -11.87, -2.05, 3.97], ["Al", -11.84, -6.01, 3.97], ["Al", -13.82, -6.07, 5.96], ["Al", -11.86, -8.08, 5.94], ["Al", -11.87, -3.96, 6.02], ["Al", -9.87, -3.9, -3.92], ["Al", -11.84, -6.03, 7.99], ["Al", -11.83, 0.03, -1.96], ["Al", -11.86, -3.98, 9.99], ["Al", -9.89, -3.88, -0.05], ["Al", -11.91, 0.01, 2.0], ["Al", -9.86, -2.04, 1.98], ["Al", -9.88, 2.03, 1.99], ["Al", -11.85, -0.02, 5.94], ["Al", -9.89, -2.02, 5.97], ["Al", -13.83, -10.03, -2.03], ["Al", -13.84, -12.05, -0.01], ["Al", -15.83, -12.02, 2.01], ["Al", -9.88, -2.08, 9.95], ["Al", -13.85, -10.0, 1.96], ["Al", -9.89, -11.98, -0.01], ["Al", -11.85, -12.09, 1.97], ["Al", -9.91, -14.06, 1.91], ["Al", -9.89, -9.95, 1.98], ["Al", -9.85, -12.02, 4.0], ["Al", -9.88, -5.99, -5.93], ["Al", -7.91, -7.99, -5.91], ["Al", -9.9, -9.97, 5.99], ["Al", -9.88, -5.96, -2.01], ["Al", -7.92, -7.97, -2.02], ["Al", -7.84, -3.93, -2.01], ["Al", -7.89, -9.92, -0.01], ["Al", -7.91, -5.98, 0.0], ["Al", -9.89, -5.98, 1.98], ["Al", -7.93, -8.05, 2.01], ["Al", -7.89, -3.94, 2.0], ["Al", -7.92, -6.0, 3.99], ["Al", -9.87, -6.03, 5.98], ["Al", -7.88, -8.08, 5.98], ["Al", -7.89, -3.93, 5.98], ["Al", -7.9, -6.04, 7.96], ["Al", -7.94, -0.01, -1.97], ["Al", -5.9, -2.05, -1.99], ["Al", -7.9, -3.97, 9.89], ["Al", -11.84, -14.1, 3.99], ["Al", -5.9, 0.06, 0.0], ["Al", -7.89, 0.03, 1.98], ["Al", -5.93, -2.07, 1.99], ["Al", -5.91, 0.05, 3.93], ["Al", -7.94, 0.0, 5.94], ["Al", -5.93, -2.04, 5.97], ["Al", -9.88, -9.96, -1.97], ["Al", -5.93, -11.99, -4.01], ["Al", -7.9, -11.99, -1.99], ["Al", -5.93, -14.07, -2.01], ["Al", -5.94, -9.92, -2.03], ["Al", -5.91, -11.99, -0.03], ["Al", -7.91, -11.99, 1.95], ["Al", -5.88, -14.06, 1.95], ["Al", -5.93, -10.0, 2.04], ["Al", -5.85, -15.93, 4.01], ["Al", -7.9, -12.04, 5.97], ["Al", -5.91, -14.0, 6.0], ["Al", -5.91, -10.05, 5.9], ["Al", -5.85, -8.16, 7.96], ["Al", -3.93, -5.99, -3.97], ["Al", -5.97, -5.97, -2.0], ["Al", -3.95, -8.04, -2.01], ["Al", -3.92, -3.97, -1.95], ["Al", -3.94, -9.91, -0.04], ["Al", -3.96, -6.03, 0.01], ["Al", -5.94, -5.99, 1.99], ["Al", -3.94, -8.08, 2.03], ["Al", -3.94, -3.92, 2.01], ["Al", -3.97, -6.05, 3.98], ["Al", -5.94, -6.08, 6.0], ["Al", -3.95, -8.11, 5.95], ["Al", -3.98, -3.97, 5.96], ["Al", -7.91, -14.07, -0.01], ["Al", -3.95, -6.03, 7.98], ["Al", -5.9, -6.04, 9.95], ["Al", -3.93, -8.07, 10.0], ["Al", -7.87, -16.03, 1.98], ["Al", -7.9, -14.01, 3.95], ["Al", -1.96, 0.03, 0.02], ["Al", -3.93, 0.07, 1.95], ["Al", -5.92, -9.91, -5.95], ["Al", -15.8, -5.97, -3.97], ["Al", -3.94, -11.93, -1.97], ["Al", -15.79, -8.11, -1.98], ["Al", -15.82, -6.0, -0.04], ["Al", -17.78, -6.01, 1.97], ["Al", -15.8, -8.07, 1.96], ["Al", -15.8, -3.97, 1.99], ["Al", -15.78, -6.04, 3.97], ["Al", -3.97, -12.06, 5.95], ["Al", -15.79, -8.07, 5.98], ["Al", -15.79, -3.95, 5.97], ["Al", -15.79, -6.02, 7.98], ["Al", -15.8, 0.03, -1.98], ["Al", -13.85, -2.04, -1.99], ["Al", -13.84, 2.08, -2.01], ["Al", -13.85, 0.04, 0.03], ["Al", -15.81, 0.0, 2.0], ["Al", -13.86, -2.06, 1.98], ["Al", -13.87, 0.04, 3.98], ["Al", -1.98, -6.03, 5.98], ["Al", -13.85, -2.06, 6.0], ["Al", -13.83, 0.04, 7.94], ["Al", -15.79, 0.04, 9.97], ["Al", -13.84, -2.06, 9.96], ["Al", -17.77, -9.94, 1.97], ["Al", -17.76, -12.0, 4.01], ["Al", -17.77, -5.96, -5.98], ["Al", -11.88, 3.95, 2.0], ["Al", -15.79, -3.93, -5.96], ["Ti", -7.83, 1.94, -0.02], ["Ti", -11.83, -10.13, -4.0], ["Ti", -11.84, -1.9, -3.94], ["Ti", -11.92, -3.89, -1.98], ["Ti", -11.93, -10.13, 0.05], ["Ti", -11.89, -1.92, -0.04], ["Ti", -11.9, -10.19, 3.92], ["Ti", -11.9, -1.9, 8.04], ["Ti", -9.9, -2.0, -1.94], ["Ti", -9.91, 4.09, 0.0], ["Ti", -9.9, 0.02, 0.08], ["Ti", -9.89, -4.05, 4.03], ["Ti", -13.86, -7.94, -3.98], ["Ti", -9.93, -0.1, 3.88], ["Ti", -9.89, -4.08, 7.91], ["Ti", -13.8, -7.94, -0.05], ["Ti", -5.92, -4.09, 7.97], ["Ti", -9.86, -7.93, 0.01], ["Ti", -9.84, -16.01, 3.94], ["Ti", -9.88, -7.94, 3.99], ["Ti", -7.92, -10.04, -4.04], ["Ti", -9.87, -7.95, 7.98], ["Ti", -7.93, -5.9, -4.03], ["Ti", -7.84, -1.95, -0.02], ["Ti", -7.93, -10.06, 4.04], ["Ti", -7.84, -1.9, 3.98], ["Ti", -7.79, -10.08, 7.97], ["Ti", -7.94, -1.9, 7.91], ["Ti", -5.85, -4.12, 0.01], ["Ti", -9.85, -9.91, -5.98], ["Ti", -5.91, -4.13, 4.02], ["Ti", -9.91, -7.99, -3.94], ["Ti", -2.1, -4.09, 4.03], ["Ti", -5.9, -7.87, -3.9], ["Ti", -2.0, -4.09, 7.94], ["Ti", -5.93, -7.92, 0.04], ["Ti", -5.95, -7.93, 3.9], ["Ti", -5.99, -12.08, 3.91], ["Ti", -3.95, -10.08, -4.0], ["Ti", -3.97, -1.89, 0.04], ["Ti", -3.91, -10.15, 4.02], ["Ti", -3.95, -1.85, 3.93], ["Ti", -3.92, -10.15, 7.96], ["Ti", -1.99, -4.1, 0.01], ["Ti", -1.93, -2.02, 1.96], ["Ti", -11.85, 1.94, 3.97], ["Ti", -15.82, -1.89, -3.94], ["Ti", -15.77, -3.93, -1.99], ["Ti", -15.76, -10.13, 0.02], ["Ti", -15.87, -1.89, -0.03], ["Ti", -15.77, -10.13, 4.0], ["Ti", -15.83, -1.93, 3.97], ["Ti", -13.81, -4.11, -4.02], ["Ti", -15.8, -1.9, 7.98], ["Ti", -13.83, -4.13, 0.01], ["Ti", -13.78, 4.13, 0.0], ["Ti", -13.91, 2.1, 2.08], ["Ti", -13.8, -4.1, 4.0], ["Ti", -17.79, -7.9, -3.94], ["Ti", -13.85, 2.05, 5.92], ["Ti", -13.85, -4.11, 7.94], ["Ti", -17.75, -7.97, -0.08], ["Ti", -11.93, 1.96, 0.02], ["Ti", -17.76, -7.93, 3.96]]}, "notes_on_the_results": {"doubts": ["The perfect crystal should give zero, but gives 14 µΩ·cm in PBEsol and 14 µΩ·cm in LDA, as the fit can take low transitions between a crystal's own bands for scattering. But these cells' spectrum in PBEsol is flat on average up to 0.3 eV, and each method's value is within 10% of what its lowest 0.05 eV gives with no fit, so the fit probably doesn't err so here."]}, "run_times": ["relaxations with the learned potential PET-MAD, and not DFT, 4 runs (192 atoms): 18 to 38 s each on 4 vCPUs (AMD EPYC, Intel Xeon).", "PBEsol relaxation, in VASP, 4 runs (192 atoms): 747 to 1,696 s each on 32 vCPUs (AMD EPYC, Intel Xeon).", "r²SCAN single point with optical matrix elements, in VASP, 6 runs (192 atoms): 1,891 to 11,428 s each on 32 vCPUs (AMD EPYC, Intel Xeon).", "PBEsol single point with optical matrix elements, in VASP, 6 runs (192 atoms): 1,509 to 15,538 s each on 32 vCPUs (AMD EPYC, Intel Xeon).", "LDA single point with optical matrix elements, in VASP, 6 runs (192 atoms): 918 to 5,699 s each on 32 vCPUs (AMD EPYC)."]}